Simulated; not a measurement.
{"formula": "Cd5OS4", "space_group": "I-4m2", "property": "point defect", "of": {"defect": "S on Cd's site", "site": ["Cd", "4e", 0, 0, 0.2165]}, "method": {"name": "HSE06 supercell at one k-point, with the atoms held where r²SCAN left them after a search in PBEsol, and corrected for its size", "program": "VASP 6.6.1, with our DFT code for the band gap and the permittivities, and pydefect 0.10.1 for the correction"}, "notes": ["VASP then ran HSE06 on one of the defect's structures and on the perfect cell, with the atoms held. Those are the states that were stable in r²SCAN or might become so, and the hybrid hasn't tested any other charge. The valence-band top is the perfect cell's highest level, moved by r²SCAN's step from its k-point to the true top, and the gap of 1.7 eV is HSE06's by our DFT code.", "Only the nearest neighbours are listed, so longer bonds may be left out.", "The remaining notes are on the crystal's structure and ground state.", "The gap of an oxide of Zn, Cd, In or tetravalent Sn in r²SCAN is often half the real one."], "caution": "Some of these results are doubtful; see the notes after them.", "structure": {"cell": {"a": 4.093, "c": 27.639}, "sites": [["Cd", "2a", 0, 0, 0], ["Cd", "4e", 0, 0, 0.2165], ["Cd", "4e", 0, 0, 0.3913], ["O", "2c", 0, 0.5, 0.25], ["S", "4f", 0, 0.5, 0.0543], ["S", "4f", 0, 0.5, 0.6627]], "relaxed_in": "r²SCAN", "starting_structure": "a calculated one, made by putting other elements into a structure from the Materials Project or the Crystallography Open Database and relaxing it with the learned potential PET-OMat"}, "values": {"host_band_gap_eV": 1.74, "stable_charges": null, "transition_levels": [{"charges": "+2/+1", "above_valence_band_eV": null, "below_conduction_band_eV": null}, {"charges": "+1/0", "above_valence_band_eV": null, "below_conduction_band_eV": null}]}, "ground_state": {"method": "r²SCAN", "program": "our DFT code", "energy_above_hull_meV_per_atom": 48, "magnetic_order": "none"}, "notes_on_the_results": {"notes": ["Charges from +4 to +2 were calculated, in a supercell of 90 atoms whose images lie 12.3 Å apart. There, at one mean-value k-point, away from Γ, VASP relaxed ten defect structures with PBEsol, and then, with r²SCAN, the best at each charge that the defect held. A relaxation stops, often at its first step in the second functional, once it is predicted to gain under 4 meV more in the first or 8 meV in the second, and that gain is counted. One that runs out of steps may have up to 50 meV left. The size correction (after Kumagai and Oba) uses a static permittivity of 9.7 to 10.2 by axis. Of three sites it is on the one that is lowest at a charge of +4, by 1.50 and 1.51 eV in PBEsol. Its other charges were started only there, and on another site its levels may differ.", "As the Fermi level rises through the gap, the defect's charge seems to go from +2 to +1, then 0. (+2/+1) isn't settled: at a charge of +1, not every starting structure settled in the search for a distortion that traps its electron. (+1/0) isn't settled: at a charge of +1, not every starting structure settled in the search for a distortion that traps its electron. It isn't known whether the defect can turn negative.", "Counting from the valence-band top, the study from r²SCAN's energies, in the same gap, has (+2/+1) not settled; (+1/0) not settled. Not all of that study's levels are settled.", "At a charge of +2, it has 1 O at 1.48 Å and 2 S at 2.19 Å, where Cd had 2 O at 2.25 Å and 2 S at 2.53 Å (of which 1 O is now 2.75 Å away), and lies 0.4 Å off the site."], "on_the_method": {"known_error": "This sort of defect wasn't checked systematically, but donors' levels deeper than 0.1 eV were 0.3 eV from measured ones on average, and anion vacancies' 0.5 eV."}}, "run_times": {"this_property": ["Our DFT code, r²SCAN single point (10 atoms, 49 k-points): 9 s on 4 vCPUs (AMD EPYC).", "Our DFT code, HSE06 single point with band energies (10 atoms, 81 k-points, bands at 1 k-point): 65 s on 16 vCPUs (AMD EPYC).", "Our DFT code, r²SCAN single point with band energies (10 atoms, 147 k-points, bands at 4 k-points): 14 s on 4 vCPUs (AMD EPYC).", "Our DFT code, r²SCAN DFPT Γ-point phonons, permittivity and Born charges with their ground state (10 atoms, 128 k-points, further k-points of its own for the field's response): 92 s on 16 vCPUs (AMD EPYC).", "pydefect, finite-size charge corrections, 19 runs: 2 to 8 s each on 4 vCPUs (AMD EPYC), summing to 66 s.", "Its runs, timed or not, include those on the perfect crystal, and the semilocal search for the defect's structures."]}}